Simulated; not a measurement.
{"formula": "CaAl4S7", "space_group": "Pmn2_1", "property": "band gap", "method": {"name": "HSE06, without phonons or spin–orbit coupling, but for the values that name the coupling", "program": "dft", "known_error": "In our tests on crystals other than halides to which it gave 4 to 6 eV, HSE06 missed 14 measured band gaps by 0.4 eV on average, nearly always too narrow, and 28 edges of absorption by as much, either way."}, "notes": ["HSE06's band edges were sought on its k-mesh, at points where the ground state's bands lie at or near their edges, and where its own levels pointed to a narrower gap. So a place that symmetry doesn't fix is usually taken from those bands, and is only rough.", "Coordinates of k are in the reciprocal axes of the conventional cell."], "structure": {"cell": {"a": 15.14, "b": 6.279, "c": 5.874}, "sites": [["Ca", "2a", 0, 0.0213, 0], ["Al", "4b", 0.1206, 0.659, 0.4579], ["Al", "4b", 0.2449, 0.179, 0.4716], ["S", "2a", 0, 0.8483, 0.5537], ["S", "4b", 0.1178, 0.3222, 0.5707], ["S", "4b", 0.1234, 0.6956, 0.0761], ["S", "4b", 0.2466, 0.8288, 0.5811]], "relaxed_in": "r²SCAN", "starting_structure": "a calculated one from the Alexandria database"}, "values": {"band_gap_eV": 4.35, "gap_type": "indirect", "valence_top_at": "near k = (0, 0, 0.4)", "conduction_bottom_at": "Γ", "least_direct_gap_eV": 4.49, "least_direct_gap_at": "Γ", "band_gap_with_spin_orbit_eV": 4.35}, "ground_state": {"method": "r²SCAN", "program": "dft", "energy_above_hull_meV_per_atom": 67, "band_gap_eV": 3.85, "magnetic_order": "none"}, "notes_on_the_results": {"notes": ["Spin–orbit coupling doesn't change the gap in r²SCAN on this structure, and so is taken not to change HSE06's.", "The remaining notes are on the crystal's structure and ground state.", "Another structure of this formula, one built by analogy with a form of BaAl₄S₇, in space group Pmn2_1 too but with its atoms arranged differently, lies 15 meV per atom below the crystal."]}, "run_times": {"this_property": ["HSE06 single point with band energies (24 atoms, 12 k-points, bands at 9 k-points): 43 s on 16 vCPUs (Intel Xeon).", "r²SCAN+SOC single point with band energies (24 atoms, 18 k-points, with a search for the band edges over many further k-points): 3.4 min on 16 vCPUs (Intel Xeon).", "Together these used 65 vCPU-minutes.", "Of these, the runs added for a study of the band edges with spin–orbit coupling (methods run: r²SCAN+SOC) used 54 vCPU-minutes.", "A calculation may also rest on runs that weren't added for it."]}}